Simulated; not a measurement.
{"formula": "CaLaMgNbO6", "space_group": "Cm", "property": "refractive index and optical absorption", "method": {"name": "r²SCAN by independent particles, moved to HSE06's gap, without excitons, local fields, phonons or spin–orbit coupling", "program": "dft", "known_error": "In our tests on 54 crystals with direct gaps over 1.2 eV, it missed the refractive index measured below the gap by 3% on average, while Abbe numbers were about a quarter too high, and absorption near the edge was often only half the measured."}, "notes": ["r²SCAN misplaces the f levels of La, so the transitions from or to them are unreliable.", "The onsets share the error of HSE06's gap. In our tests on 35 oxides of early transition metals to which it gave over 4 eV, HSE06's gap was always wider than the measured one, mostly an edge of absorption, by 1.0 eV on average.", "Coordinates of k are in the reciprocal axes of the conventional cell.", "The remaining notes are on the crystal's structure and ground state.", "In a wide-gap oxide of Ti, V, Nb, Ta, Mo or W, the gap in r²SCAN is typically 0 to 15% below the measured edge of absorption, by our tests."], "values": {"refractive_index_at_long_wavelengths": 2.06, "electronic_permittivity": 4.24, "refractive_index_at_589_nm": 2.1, "refractive_index_at_589_nm_by_polarisation": {"along b": 2.09, "nearly perpendicular to the bc plane": 2.1, "at 6° from c": 2.13}, "birefringence_at_long_wavelengths": 0.035, "birefringence_at_589_nm": 0.037, "abbe_number": 32, "onset_of_direct_absorption_at_1_per_μm_eV": 5.31, "onset_above_band_gap_eV": 0.14, "onset_of_direct_absorption_at_10_per_μm_eV": 5.51, "direct_absorption_at_589_nm_per_μm": 0, "efficiency_of_an_ideal_solar_cell_0.5_μm_thick_by_direct_absorption_percent": 0.0}, "structure": {"cell": {"a": 9.667, "b": 5.579, "c": 5.591, "beta": 125.25}, "sites": [["Ca", "2a", 0, 0, 0], ["La", "2a", 0.4983, 0, 0.4675], ["Mg", "2a", 0.7498, 0, 0.2305], ["Nb", "2a", 0.248, 0, 0.7293], ["O", "2a", 0.0082, 0, 0.5885], ["O", "2a", 0.4931, 0, 0.8812], ["O", "4b", 0.1979, 0.2443, 0.4315], ["O", "4b", 0.3032, 0.2488, 0.0255]], "relaxed_in": "r²SCAN", "starting_structure": "a calculated one from the Alexandria database"}, "ground_state": {"method": "r²SCAN", "program": "dft", "energy_above_hull_meV_per_atom": 6, "magnetic_order": "none"}, "notes_on_the_results": {"notes": ["Every transition is moved up by 1.07 eV, which makes the least direct gap 5.22 eV, as in HSE06. The band gap in HSE06 is 5.17 eV, and without phonons nothing is absorbed between the two.", "The transition across r²SCAN's least direct gap, at the zone-boundary point k = (1, 0, 0), is forbidden or nearly so: its Kane energy 2|p|²/m is under 0.01 eV. The first transition at that point whose mean Kane energy is 1 eV or more lies 0.43 eV higher.", "Some polarisation reaches 1 per μm at 5.28 eV, and at 5.38 eV all of them do, a spread of 0.10 eV. The first polarisation lies along b and the last at 16° from c, 90° apart.", "Up to 12 eV, the mean ε₂, smoothed, has peaks of 5.5 at 5.9 eV, 6.0 at 9.7 eV and 7.0 at 11.0 eV."]}, "run_times": {"this_property": ["HSE06 single point with band energies (10 atoms, 48 k-points, bands at 5 k-points): 20 s on 16 vCPUs (AMD EPYC).", "r²SCAN single point with independent-particle optics, 2 runs (10 atoms, 5×5×5 k-mesh): 19 s (1 k-point for the optics, 40 empty bands) and 5.1 min (51 empty bands) on 4 vCPUs (AMD EPYC).", "Together these used 27 vCPU-minutes."]}}